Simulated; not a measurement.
{"pair": "Ca–Mn", "atomic_numbers": [20, 25], "series": ["Short-range repulsion between Ca and another atom", "Short-range repulsion between Mn and another atom"], "about": "The energy of two neutral atoms as they're pushed together, over that of the separate atoms in the same method. It sets how an ion scatters and slows in plasma etching, sputtering and implantation. Each value is that of the lowest electronic state found with the nuclei at rest. A real collision can be too fast to stay in that state, and can eject electrons, and in a solid the neighbours change the last few eV.", "method": "All-electron calculations in PySCF, spin-unrestricted, with scalar relativity (spin-free X2C), Gaussian nuclei, density fitting and no spin–orbit coupling. The basis is Dyall's uncontracted all-electron triple-zeta one, to which we added even-tempered diffuse functions, and d and f functions in its gaps. It has no counterpoise correction. Of the functionals, r²SCAN is the main one, and only ωB97M-V has a term for dispersion.", "search": "At each distance r²SCAN searched the spins and the numbers of filled σ, π, δ and φ orbitals, in the like double-zeta basis, with real orbitals and the symmetry C2v. It moved one electron at a time, tried the neighbouring distances' configurations and orbitals, and tried opposite spins on the two atoms. The other methods ranked up to twelve of its configurations within 2 eV of its lowest, in that basis. Its own lowest few and each of theirs were then run in the triple-zeta basis, where each method gives its lowest. They all start from r²SCAN's orbitals, so they can miss a state that it puts higher or lacks, as where Hartree–Fock would part the two spins further, or slide into another of the same symmetry. No solution's stability was tested, so one may be a saddle point, and too high. For each free atom, up to eight within 2 eV were run in every method. A d-block atom was also run from every high-spin filling of its s and d orbitals, and of their hybrids. Under about 100 eV, Hartree–Fock then made a like search of its own for the pair, and gives the lower of its two results. MP2 and CCSD(T) weren't run on that search's states.", "correlated_methods": "CCSD(T) is unrestricted MP2 in the triple-zeta basis, plus the difference between CCSD(T) and MP2 in the double-zeta one, without its highest empty orbitals. For the pair it's the lowest over the configurations that are lowest in r²SCAN, ωB97M-V or MP2. A run with an amplitude over 0.6 has broken down, and isn't counted, for the pair or for an atom. CCSD(T) also needs the same Hartree–Fock determinant in both bases. So under 100 eV it isn't given where a jump in the difference between their MP2 correlation energies suggests otherwise, as at about 0.2% of points. MP2 and CCSD(T) correlate the outer 25 of the 45 electrons, and are given only at distances where a gap still lies between those and the rest. In MP2 tests of four heavy pairs that freeze shallow shells, that raised the repulsion by up to 4% at 20 to 110 eV, and by up to 16% at a few eV.", "formulas": "ZBL, Kr–C and Molière aren't calculations of this pair. They're the general screened Coulomb formulas that simulators of sputtering and implantation use, with the last two on Firsov's screening length, as in SDTrimSP's manual (Mutzke et al., report IPP 2019-02).", "numerical_checks": "A sample of 89 pairs was searched again, about twice as widely. Atoms with open d shells are the hardest to search, and there is one such atom in 39 of those pairs, and two in 14. Of the sample's 1845 distances, the second search was over 0.05 eV lower at 5 (at worst by 0.08 eV, for Mg–La at 2.2 Å, or 4% of its energy of 2.11 eV), and the first at 4 (at worst by 0.12 eV, for Br–Zr at 2 Å, or 7.1% of its energy of -1.67 eV). At 24 test geometries of 12 pairs, a much finer grid, exact integrals on the same density, and dropping fewer nearly dependent functions each moved r²SCAN's repulsion by at most 0.004 eV, and at most 0.7%.", "lab_check": "This sort of pair hasn't been checked against measurements, which we have only for pairs of noble gases. Pairs of noble gases missed our check against 26 curves of 14 pairs, which were fitted to the scattering of fast beams between 1954 and 1974, and mostly come from one review (Leonas, Sov. Phys. Usp. 15, 266 (1973)). At the middles of those curves, from 0.4 to 78 eV, r²SCAN's closest approach is off by a mean 5.4% (the mark was 5%, the signed mean is +3.7% and the worst 13%), CCSD(T)'s by 5.4% and the ZBL formula's by 9.7%. In its changes between pairs, of a mean 0.61 Å, r²SCAN is off by 21% (the mark was a third), with the right sign in 219 of the 222 over 0.1 Å.", "doubts": ["Some of these results are doubtful; see the notes after them."], "free_atoms_in_r²SCAN": {"Ca": {"spin": 0, "highest_filled_level_eV": -3.83}, "Mn": {"spin": 5, "highest_filled_level_eV": -4.55}}, "energies_eV": [{"distance_Å": 0.2, "r²SCAN": 9478.2, "LDA": 9459.1, "PBE0": 9475.6, "ωB97M-V": 9480.6, "Hartree–Fock": 9491.1, "ZBL": 9275.4, "Kr–C": 9400.9, "Molière": 9100.2}, {"distance_Å": 0.25, "r²SCAN": 5914.6, "LDA": 5899.4, "PBE0": 5912.7, "ωB97M-V": 5916.6, "Hartree–Fock": 5924.3, "MP2": 5921.2, "CCSD(T)": 5921.9, "ZBL": 5757.7, "Kr–C": 5910.4, "Molière": 5823.8}, {"distance_Å": 0.3, "r²SCAN": 3837.2, "LDA": 3823.6, "PBE0": 3836.1, "ωB97M-V": 3839.4, "Hartree–Fock": 3848.9, "MP2": 3842.2, "CCSD(T)": 3843.8, "ZBL": 3780.2, "Kr–C": 3930.9, "Molière": 3977.7}, {"distance_Å": 0.35, "r²SCAN": 2570.0, "LDA": 2558.2, "PBE0": 2568.8, "ωB97M-V": 2571.8, "Hartree–Fock": 2578.4, "MP2": 2573.9, "CCSD(T)": 2575.2, "ZBL": 2587.1, "Kr–C": 2720.1, "Molière": 2844.4}, {"distance_Å": 0.4, "r²SCAN": 1787.1, "LDA": 1776.9, "PBE0": 1786.2, "ωB97M-V": 1789.0, "Hartree–Fock": 1794.7, "MP2": 1790.6, "CCSD(T)": 1791.9, "ZBL": 1829.0, "Kr–C": 1939.5, "Molière": 2102.3}, {"distance_Å": 0.45, "r²SCAN": 1290.7, "LDA": 1281.9, "PBE0": 1290.2, "ωB97M-V": 1292.8, "Hartree–Fock": 1298.1, "MP2": 1294.0, "CCSD(T)": 1295.3, "ZBL": 1327.3, "Kr–C": 1416.2, "Molière": 1592.0}, {"distance_Å": 0.5, "r²SCAN": 962.5, "LDA": 955.2, "PBE0": 962.4, "ωB97M-V": 964.6, "Hartree–Fock": 969.9, "MP2": 965.6, "CCSD(T)": 967.0, "ZBL": 984.2, "Kr–C": 1054.6, "Molière": 1227.7}, {"distance_Å": 0.6, "r²SCAN": 532.8, "LDA": 526.9, "PBE0": 533.2, "ωB97M-V": 534.9, "Hartree–Fock": 542.1, "MP2": 534.1, "CCSD(T)": 536.6, "ZBL": 569.5, "Kr–C": 613.2, "Molière": 758.9}, {"distance_Å": 0.7, "r²SCAN": 289.0, "LDA": 284.2, "PBE0": 289.7, "ωB97M-V": 291.1, "Hartree–Fock": 298.4, "MP2": 289.3, "CCSD(T)": 292.3, "ZBL": 347.1, "Kr–C": 374.8, "Molière": 485.8}, {"distance_Å": 0.8, "r²SCAN": 166.9, "LDA": 162.5, "PBE0": 167.8, "ωB97M-V": 169.0, "Hartree–Fock": 177.6, "MP2": 166.5, "CCSD(T)": 170.1, "ZBL": 219.8, "Kr–C": 238.0, "Molière": 318.4}, {"distance_Å": 0.9, "r²SCAN": 103.2, "LDA": 99.12, "PBE0": 104.1, "ωB97M-V": 105.1, "Hartree–Fock": 114.1, "MP2": 102.5, "CCSD(T)": 106.2, "ZBL": 143.4, "Kr–C": 155.7, "Molière": 212.3}, {"distance_Å": 1.0, "r²SCAN": 64.87, "LDA": 61.43, "PBE0": 65.82, "ωB97M-V": 66.74, "Hartree–Fock": 75.66, "MP2": 64.37, "CCSD(T)": 67.85, "ZBL": 95.86, "Kr–C": 104.3, "Molière": 143.4}, {"distance_Å": 1.1, "r²SCAN": 41.03, "LDA": 37.8, "PBE0": 42.1, "ωB97M-V": 42.94, "Hartree–Fock": 52.34, "MP2": 39.94, "CCSD(T)": 43.97, "ZBL": 65.36, "Kr–C": 71.12, "Molière": 97.86}, {"distance_Å": 1.2, "r²SCAN": 25.94, "LDA": 22.88, "PBE0": 27.1, "ωB97M-V": 27.88, "Hartree–Fock": 36.73, "MP2": 24.34, "CCSD(T)": 28.78, "ZBL": 45.36, "Kr–C": 49.2, "Molière": 67.34}, {"distance_Å": 1.3, "r²SCAN": 16.35, "LDA": 13.47, "PBE0": 17.59, "ωB97M-V": 18.3, "Hartree–Fock": 26.35, "MP2": 15.03, "CCSD(T)": 19.13, "ZBL": 31.97, "Kr–C": 34.43, "Molière": 46.67}, {"distance_Å": 1.4, "r²SCAN": 10.44, "LDA": 7.732, "PBE0": 11.55, "ωB97M-V": 12.31, "Hartree–Fock": 19.56, "MP2": 9.717, "CCSD(T)": 13.08, "ZBL": 22.86, "Kr–C": 24.31, "Molière": 32.53}, {"distance_Å": 1.5, "r²SCAN": 6.606, "LDA": 4.303, "PBE0": 7.614, "ωB97M-V": 8.331, "Hartree–Fock": 15.06, "MP2": 6.857, "CCSD(T)": 9.019, "ZBL": 16.56, "Kr–C": 17.3, "Molière": 22.8}, {"distance_Å": 1.6, "r²SCAN": 4.207, "LDA": 2.115, "PBE0": 5.259, "ωB97M-V": 5.947, "Hartree–Fock": 11.94, "MP2": 5.795, "CCSD(T)": 6.509, "ZBL": 12.14, "Kr–C": 12.38, "Molière": 16.04}, {"distance_Å": 1.8, "r²SCAN": 1.924, "LDA": 0.297, "PBE0": 2.978, "ωB97M-V": 3.628, "Hartree–Fock": 7.76, "MP2": 5.444, "CCSD(T)": 4.218, "ZBL": 6.748, "Kr–C": 6.437, "Molière": 8.038}, {"distance_Å": 2.0, "r²SCAN": 1.016, "LDA": -0.201, "PBE0": 2.024, "ωB97M-V": 2.691, "Hartree–Fock": 5.211, "MP2": 4.288, "CCSD(T)": 3.263, "ZBL": 3.896, "Kr–C": 3.397, "Molière": 4.078}, {"distance_Å": 2.2, "r²SCAN": 0.575, "LDA": -0.324, "PBE0": 1.511, "ωB97M-V": 2.099, "Hartree–Fock": 3.484, "MP2": 2.507, "CCSD(T)": 2.506, "ZBL": 2.322, "Kr–C": 1.813, "Molière": 2.089}, {"distance_Å": 2.4, "r²SCAN": 0.261, "LDA": -0.258, "PBE0": 0.867, "ωB97M-V": 1.455, "Hartree–Fock": 2.307, "MP2": 2.081, "CCSD(T)": 1.787, "ZBL": 1.421, "Kr–C": 0.976, "Molière": 1.08}, {"distance_Å": 2.6, "r²SCAN": -0.108, "LDA": -0.494, "PBE0": 0.466, "ωB97M-V": 1.117, "Hartree–Fock": 1.483, "MP2": 1.435, "CCSD(T)": 1.357, "ZBL": 0.887, "Kr–C": 0.53, "Molière": 0.562}, {"distance_Å": 2.8, "r²SCAN": -0.263, "LDA": -0.542, "PBE0": 0.291, "ωB97M-V": 0.707, "Hartree–Fock": 0.964, "MP2": 1.077, "CCSD(T)": 0.73, "ZBL": 0.564, "Kr–C": 0.289, "Molière": 0.294}], "closest_approach": {"about": "The turning point of a head-on collision with that energy in the centre-of-mass frame, by interpolating each method's energies.", "values": [{"energy_eV": 1, "distance_Å": {"r²SCAN": 2.006, "LDA": 1.691, "PBE0": 2.352, "ωB97M-V": 2.659, "Hartree–Fock": 2.783, "CCSD(T)": 2.714, "ZBL": 2.549, "Kr–C": 2.392, "Molière": 2.423}, "formulas'_errors_in_%_of_r²SCAN's_distance": {"ZBL": 27.1, "Kr–C": 19.3, "Molière": 20.8}, "of_the_methods_but_Hartree–Fock": {"spread_in_%_of_r²SCAN's_distance": 51.0, "against_ZBL": "they disagree on the sign"}}, {"energy_eV": 3, "distance_Å": {"r²SCAN": 1.682, "LDA": 1.552, "PBE0": 1.797, "ωB97M-V": 1.92, "Hartree–Fock": 2.274, "MP2": 2.125, "CCSD(T)": 2.066, "ZBL": 2.1, "Kr–C": 2.039, "Molière": 2.091}, "formulas'_errors_in_%_of_r²SCAN's_distance": {"ZBL": 24.8, "Kr–C": 21.2, "Molière": 24.3}, "of_the_methods_but_Hartree–Fock": {"spread_in_%_of_r²SCAN's_distance": 34.0, "against_ZBL": "they disagree on the sign"}}, {"energy_eV": 10, "distance_Å": {"r²SCAN": 1.409, "LDA": 1.354, "PBE0": 1.434, "ωB97M-V": 1.452, "Hartree–Fock": 1.68, "MP2": 1.393, "CCSD(T)": 1.471, "ZBL": 1.665, "Kr–C": 1.665, "Molière": 1.736}, "formulas'_errors_in_%_of_r²SCAN's_distance": {"ZBL": 18.1, "Kr–C": 18.1, "Molière": 23.2}, "of_the_methods_but_Hartree–Fock": {"spread_in_%_of_r²SCAN's_distance": 8.3, "against_ZBL": "all stop the atoms closer together"}}, {"energy_eV": 30, "distance_Å": {"r²SCAN": 1.168, "LDA": 1.147, "PBE0": 1.177, "ωB97M-V": 1.183, "Hartree–Fock": 1.26, "MP2": 1.158, "CCSD(T)": 1.19, "ZBL": 1.319, "Kr–C": 1.339, "Molière": 1.423}, "formulas'_errors_in_%_of_r²SCAN's_distance": {"ZBL": 12.9, "Kr–C": 14.6, "Molière": 21.8}, "of_the_methods_but_Hartree–Fock": {"spread_in_%_of_r²SCAN's_distance": 3.7, "against_ZBL": "all stop the atoms closer together"}}, {"energy_eV": 100, "distance_Å": {"r²SCAN": 0.907, "LDA": 0.898, "PBE0": 0.909, "ωB97M-V": 0.911, "Hartree–Fock": 0.931, "MP2": 0.905, "CCSD(T)": 0.913, "ZBL": 0.989, "Kr–C": 1.011, "Molière": 1.094}, "formulas'_errors_in_%_of_r²SCAN's_distance": {"ZBL": 9.1, "Kr–C": 11.5, "Molière": 20.7}, "of_the_methods_but_Hartree–Fock": {"spread_in_%_of_r²SCAN's_distance": 1.7, "against_ZBL": "all stop the atoms closer together"}}, {"energy_eV": 300, "distance_Å": {"r²SCAN": 0.694, "LDA": 0.691, "PBE0": 0.694, "ωB97M-V": 0.695, "Hartree–Fock": 0.699, "MP2": 0.694, "CCSD(T)": 0.695, "ZBL": 0.731, "Kr–C": 0.748, "Molière": 0.814}, "formulas'_errors_in_%_of_r²SCAN's_distance": {"ZBL": 5.4, "Kr–C": 7.9, "Molière": 17.4}, "of_the_methods_but_Hartree–Fock": {"spread_in_%_of_r²SCAN's_distance": 0.7, "against_ZBL": "all stop the atoms closer together"}}, {"energy_eV": 1000, "distance_Å": {"r²SCAN": 0.4935, "LDA": 0.4922, "PBE0": 0.4935, "ωB97M-V": 0.4939, "Hartree–Fock": 0.4948, "MP2": 0.4941, "CCSD(T)": 0.4943, "ZBL": 0.4973, "Kr–C": 0.509, "Molière": 0.542}, "formulas'_errors_in_%_of_r²SCAN's_distance": {"ZBL": 0.8, "Kr–C": 3.2, "Molière": 9.7}, "of_the_methods_but_Hartree–Fock": {"spread_in_%_of_r²SCAN's_distance": 0.4, "against_ZBL": "all stop the atoms closer together"}}, {"energy_eV": 3000, "distance_Å": {"r²SCAN": 0.3302, "LDA": 0.3296, "PBE0": 0.3301, "ωB97M-V": 0.3302, "Hartree–Fock": 0.3306, "MP2": 0.3303, "CCSD(T)": 0.3304, "ZBL": 0.3299, "Kr–C": 0.3363, "Molière": 0.3417}, "formulas'_errors_in_%_of_r²SCAN's_distance": {"ZBL": -0.1, "Kr–C": 1.8, "Molière": 3.5}, "of_the_methods_but_Hartree–Fock": {"spread_in_%_of_r²SCAN's_distance": 0.2, "against_ZBL": "they disagree on the sign"}}]}, "momentum_transfer_cross_section": {"about": "The classical scattering integral of 1 − cos θ over the impact area, at that energy in the centre-of-mass frame, by our own quadrature. A calculated curve counts only where it's positive, so the pair's attraction is left out. The nuclear stopping is the energy that the moving atom loses to one at rest, integrated over the impact area, and so is that area times half its loss in a head-on collision. It's for the elements' mean masses, and leaves out electronic stopping.", "values": [{"energy_eV": 100, "area_Å²": {"r²SCAN": 3.04, "LDA": 2.99, "PBE0": 3.04, "ZBL": 3.68, "Kr–C": 3.84, "Molière": 4.45}, "formulas'_errors_in_%_of_r²SCAN's_area": {"ZBL": 21.2, "Kr–C": 26.5, "Molière": 46.5}, "nuclear_stopping": {"Ca on Mn": {"energy_in_the_laboratory_eV": 173, "eV_Å²": {"r²SCAN": 256.0, "ZBL": 310.0}}, "Mn on Ca": {"energy_in_the_laboratory_eV": 237, "eV_Å²": {"r²SCAN": 351.0, "ZBL": 425.0}}}}, {"energy_eV": 300, "area_Å²": {"r²SCAN": 1.81, "LDA": 1.8, "PBE0": 1.81, "ZBL": 2.08, "Kr–C": 2.18, "Molière": 2.58}, "formulas'_errors_in_%_of_r²SCAN's_area": {"ZBL": 14.9, "Kr–C": 20.4, "Molière": 42.7}, "nuclear_stopping": {"Ca on Mn": {"energy_in_the_laboratory_eV": 519, "eV_Å²": {"r²SCAN": 458.0, "ZBL": 527.0}}, "Mn on Ca": {"energy_in_the_laboratory_eV": 711, "eV_Å²": {"r²SCAN": 628.0, "ZBL": 722.0}}}}, {"energy_eV": 1000, "area_Å²": {"r²SCAN": 0.971, "LDA": 0.967, "PBE0": 0.97, "ZBL": 1.01, "Kr–C": 1.06, "Molière": 1.23}, "formulas'_errors_in_%_of_r²SCAN's_area": {"ZBL": 3.9, "Kr–C": 9.1, "Molière": 27.0}, "nuclear_stopping": {"Ca on Mn": {"energy_in_the_laboratory_eV": 1730, "eV_Å²": {"r²SCAN": 819.0, "ZBL": 851.0}}, "Mn on Ca": {"energy_in_the_laboratory_eV": 2371, "eV_Å²": {"r²SCAN": 1120.0, "ZBL": 1170.0}}}}, {"energy_eV": 3000, "area_Å²": {"r²SCAN": 0.465, "LDA": 0.463, "PBE0": 0.464, "ZBL": 0.469, "Kr–C": 0.491, "Molière": 0.532}, "formulas'_errors_in_%_of_r²SCAN's_area": {"ZBL": 1.0, "Kr–C": 5.6, "Molière": 14.5}, "nuclear_stopping": {"Ca on Mn": {"energy_in_the_laboratory_eV": 5189, "eV_Å²": {"r²SCAN": 1180.0, "ZBL": 1190.0}}, "Mn on Ca": {"energy_in_the_laboratory_eV": 7112, "eV_Å²": {"r²SCAN": 1610.0, "ZBL": 1630.0}}}}]}, "electronic_states": {"about": "In r²SCAN. The screening is the energy as a share of the bare nuclei's repulsion. The spin is the excess of electrons with one spin over those with the other, or 2S. Where S² is well over S(S + 1), the determinant mixes several spin states, and its spin needn't be the true ground state's. Other methods' spins are given where their lowest configuration's differs. A dipole is positive if the second atom's end is. The next configuration's energy is over the lowest's, and is given only where one that was run lies within 1 eV. It has to differ in its numbers of σ, π, δ or φ electrons, or of doubly filled orbitals.", "values": [{"distance_Å": 0.2, "screening": 0.263, "electrons": "21 σ, 20 π, 4 δ", "spin": 1, "S²": 0.75, "highest_filled_level_eV": -4.16, "dipole_D": 1.57, "starts_tried": 7}, {"distance_Å": 0.25, "screening": 0.205, "electrons": "21 σ, 20 π, 4 δ", "spin": 1, "S²": 0.75, "highest_filled_level_eV": -4.02, "dipole_D": 1.54, "starts_tried": 8}, {"distance_Å": 0.3, "screening": 0.16, "electrons": "20 σ, 21 π, 4 δ", "spin": 1, "S²": 0.77, "highest_filled_level_eV": -2.9, "dipole_D": -3.0, "next_configuration_eV": 0.81, "starts_tried": 9}, {"distance_Å": 0.35, "screening": 0.125, "electrons": "20 σ, 21 π, 4 δ", "spin": 1, "S²": 0.77, "highest_filled_level_eV": -2.83, "dipole_D": -2.87, "next_configuration_eV": 0.97, "starts_tried": 10}, {"distance_Å": 0.4, "screening": 0.0993, "electrons": "20 σ, 21 π, 4 δ", "spin": 1, "S²": 0.77, "highest_filled_level_eV": -2.63, "dipole_D": -2.89, "next_configuration_eV": 0.7, "starts_tried": 9}, {"distance_Å": 0.45, "screening": 0.0807, "electrons": "20 σ, 21 π, 4 δ", "spin": 1, "S²": 0.76, "highest_filled_level_eV": -2.43, "dipole_D": -2.89, "next_configuration_eV": 0.4, "starts_tried": 8}, {"distance_Å": 0.5, "screening": 0.0668, "electrons": "20 σ, 21 π, 4 δ", "spin": 1, "S²": 0.76, "highest_filled_level_eV": -2.2, "dipole_D": -2.69, "next_configuration_eV": 0.15, "starts_tried": 8}, {"distance_Å": 0.6, "screening": 0.0444, "electrons": "21 σ, 20 π, 4 δ", "spin": 1, "S²": 0.75, "highest_filled_level_eV": -3.24, "dipole_D": -2.4, "starts_tried": 6}, {"distance_Å": 0.7, "screening": 0.0281, "electrons": "21 σ, 20 π, 4 δ", "spin": 1, "S²": 0.75, "highest_filled_level_eV": -3.43, "dipole_D": -2.44, "starts_tried": 7}, {"distance_Å": 0.8, "screening": 0.0185, "electrons": "21 σ, 20 π, 4 δ", "spin": 1, "S²": 0.75, "highest_filled_level_eV": -3.83, "dipole_D": -0.72, "starts_tried": 7}, {"distance_Å": 0.9, "screening": 0.0129, "electrons": "21 σ, 20 π, 4 δ", "spin": 1, "S²": 0.75, "highest_filled_level_eV": -5.53, "dipole_D": 1.06, "next_configuration_eV": 0.89, "starts_tried": 8}, {"distance_Å": 1.0, "screening": 0.00901, "electrons": "22 σ, 20 π, 3 δ", "spin": 1, "S²": 0.75, "highest_filled_level_eV": -5.2, "dipole_D": 1.4, "next_configuration_eV": 0.64, "starts_tried": 11}, {"distance_Å": 1.1, "screening": 0.00627, "electrons": "22 σ, 20 π, 3 δ", "spin": 1, "S²": 0.75, "highest_filled_level_eV": -4.12, "dipole_D": 1.0, "starts_tried": 15}, {"distance_Å": 1.2, "screening": 0.00432, "electrons": "22 σ, 20 π, 3 δ", "spin": 1, "S²": 0.75, "highest_filled_level_eV": -3.22, "dipole_D": 0.38, "spin_in_other_methods": {"Hartree–Fock": 3}, "starts_tried": 14}, {"distance_Å": 1.3, "screening": 0.00295, "electrons": "22 σ, 20 π, 3 δ", "spin": 1, "S²": 0.76, "highest_filled_level_eV": -2.61, "dipole_D": -0.32, "spin_in_other_methods": {"Hartree–Fock": 3}, "next_configuration_eV": 0.82, "starts_tried": 15}, {"distance_Å": 1.4, "screening": 0.00203, "electrons": "22 σ, 20 π, 3 δ", "spin": 1, "S²": 0.76, "highest_filled_level_eV": -2.23, "dipole_D": -1.06, "spin_in_other_methods": {"PBE0": 3, "ωB97M-V": 3, "Hartree–Fock": 3, "CCSD(T)": 3}, "next_configuration_eV": 0.18, "starts_tried": 22}, {"distance_Å": 1.5, "screening": 0.00138, "electrons": "23 σ, 20 π, 2 δ", "spin": 3, "S²": 3.81, "highest_filled_level_eV": -3.02, "dipole_D": -4.53, "spin_in_other_methods": {"MP2": 1}, "next_configuration_eV": 0.35, "starts_tried": 26}, {"distance_Å": 1.6, "screening": 0.000935, "electrons": "23 σ, 20 π, 2 δ", "spin": 3, "S²": 3.86, "highest_filled_level_eV": -3.26, "dipole_D": -4.58, "spin_in_other_methods": {"MP2": 1}, "next_configuration_eV": 0.85, "starts_tried": 16}, {"distance_Å": 1.8, "screening": 0.000481, "electrons": "23 σ, 20 π, 2 δ", "spin": 3, "S²": 4.07, "highest_filled_level_eV": -3.43, "dipole_D": -4.37, "next_configuration_eV": 0.81, "starts_tried": 16}, {"distance_Å": 2.0, "screening": 0.000282, "electrons": "23 σ, 20 π, 2 δ", "spin": 3, "S²": 4.43, "highest_filled_level_eV": -3.06, "dipole_D": -4.07, "spin_in_other_methods": {"Hartree–Fock": 5, "MP2": 5}, "next_configuration_eV": 0.6, "starts_tried": 18}, {"distance_Å": 2.2, "screening": 0.000176, "electrons": "23 σ, 20 π, 2 δ", "spin": 3, "S²": 4.83, "highest_filled_level_eV": -2.73, "dipole_D": -4.4, "spin_in_other_methods": {"ωB97M-V": 5, "Hartree–Fock": 5, "MP2": 5, "CCSD(T)": 5}, "next_configuration_eV": 0.35, "starts_tried": 19}, {"distance_Å": 2.4, "screening": 8.71e-05, "electrons": "24 σ, 19 π, 2 δ", "spin": 5, "S²": 9.11, "highest_filled_level_eV": -3.3, "dipole_D": -0.34, "spin_in_other_methods": {"LDA": 3, "MP2": 7}, "next_configuration_eV": 0.11, "starts_tried": 19}, {"distance_Å": 2.6, "screening": -3.89e-05, "electrons": "24 σ, 19 π, 2 δ", "spin": 5, "S²": 9.23, "highest_filled_level_eV": -3.27, "dipole_D": -0.46, "spin_in_other_methods": {"Hartree–Fock": 7, "MP2": 7}, "next_configuration_eV": 0.38, "starts_tried": 21}, {"distance_Å": 2.8, "screening": -0.000102, "electrons": "24 σ, 19 π, 2 δ", "spin": 5, "S²": 9.32, "highest_filled_level_eV": -2.96, "dipole_D": -0.62, "spin_in_other_methods": {"Hartree–Fock": 7}, "next_configuration_eV": 0.35, "starts_tried": 22}]}, "convergence_with_the_basis": [{"distance_Å": 0.35, "r²SCAN_eV": {"double_zeta": 2602.8, "triple_zeta": 2570.0, "quadruple_zeta": 2568.1}, "triple_over_quadruple_in_%": 0.1}, {"distance_Å": 0.7, "r²SCAN_eV": {"double_zeta": 296.3, "triple_zeta": 289.0, "quadruple_zeta": 288.5}, "triple_over_quadruple_in_%": 0.2}, {"distance_Å": 1.2, "r²SCAN_eV": {"double_zeta": 27.16, "triple_zeta": 25.94, "quadruple_zeta": 25.82}, "triple_over_quadruple_in_%": 0.5}, {"distance_Å": 1.8, "r²SCAN_eV": {"double_zeta": 2.105, "triple_zeta": 1.924, "quadruple_zeta": 1.894}, "triple_over_quadruple_in_%": 1.5}], "against_VASP": {"about": "How close VASP's PAW files can come. These are other runs than those above: r²SCAN without spin and with Fermi smearing of 0.3 eV, for the pair and its atoms, so that both codes treat spin and occupations alike. The values are free energies. VASP had its PBE-made files, a cubic box of 11 Å and the stated cutoff. Its error is against PySCF with all electrons, and includes those of its frozen cores, its overlapping spheres, its cutoff and its box, and that of PySCF's basis. The box's reached 3.5% in tests with Cs, at 3 eV. VASP's error is given as a percentage only where the all-electron repulsion is over 3 eV. A null is a run that didn't converge or finish, as VASP's may not where its spheres overlap far.", "values": [{"distance_Å": 0.8, "all_electrons_eV": 162.2, "VASP_eV": {"Ca_pv and Mn at 400 eV": 119.3, "Ca_sv and Mn_pv at 400 eV": 231.4, "Ca_sv_GW and Mn_sv_GW at 900 eV": 237.8}, "error_in_%": {"Ca_pv and Mn at 400 eV": -26.5, "Ca_sv and Mn_pv at 400 eV": 42.6, "Ca_sv_GW and Mn_sv_GW at 900 eV": 46.6}}, {"distance_Å": 0.9, "all_electrons_eV": 98.55, "VASP_eV": {"Ca_pv and Mn at 400 eV": 70.68, "Ca_sv and Mn_pv at 400 eV": 137.6, "Ca_sv_GW and Mn_sv_GW at 900 eV": 140.0}, "error_in_%": {"Ca_pv and Mn at 400 eV": -28.3, "Ca_sv and Mn_pv at 400 eV": 39.6, "Ca_sv_GW and Mn_sv_GW at 900 eV": 42.1}}, {"distance_Å": 1.0, "all_electrons_eV": 60.14, "VASP_eV": {"Ca_pv and Mn at 400 eV": 42.0, "Ca_sv and Mn_pv at 400 eV": 87.52, "Ca_sv_GW and Mn_sv_GW at 900 eV": 81.01}, "error_in_%": {"Ca_pv and Mn at 400 eV": -30.2, "Ca_sv and Mn_pv at 400 eV": 45.5, "Ca_sv_GW and Mn_sv_GW at 900 eV": 34.7}}, {"distance_Å": 1.1, "all_electrons_eV": 36.42, "VASP_eV": {"Ca_pv and Mn at 400 eV": 25.5, "Ca_sv and Mn_pv at 400 eV": 56.5, "Ca_sv_GW and Mn_sv_GW at 900 eV": 45.53}, "error_in_%": {"Ca_pv and Mn at 400 eV": -30.0, "Ca_sv and Mn_pv at 400 eV": 55.1, "Ca_sv_GW and Mn_sv_GW at 900 eV": 25.0}}, {"distance_Å": 1.2, "all_electrons_eV": 21.37, "VASP_eV": {"Ca_pv and Mn at 400 eV": 15.36, "Ca_sv and Mn_pv at 400 eV": 33.47, "Ca_sv_GW and Mn_sv_GW at 900 eV": 24.89}, "error_in_%": {"Ca_pv and Mn at 400 eV": -28.1, "Ca_sv and Mn_pv at 400 eV": 56.7, "Ca_sv_GW and Mn_sv_GW at 900 eV": 16.5}}, {"distance_Å": 1.3, "all_electrons_eV": 11.78, "VASP_eV": {"Ca_pv and Mn at 400 eV": 8.472, "Ca_sv and Mn_pv at 400 eV": 17.96, "Ca_sv_GW and Mn_sv_GW at 900 eV": 13.0}, "error_in_%": {"Ca_pv and Mn at 400 eV": -28.1, "Ca_sv and Mn_pv at 400 eV": 52.5, "Ca_sv_GW and Mn_sv_GW at 900 eV": 10.3}}, {"distance_Å": 1.4, "all_electrons_eV": 5.822, "VASP_eV": {"Ca_pv and Mn at 400 eV": 4.174, "Ca_sv and Mn_pv at 400 eV": 8.763, "Ca_sv_GW and Mn_sv_GW at 900 eV": 6.156}, "error_in_%": {"Ca_pv and Mn at 400 eV": -28.3, "Ca_sv and Mn_pv at 400 eV": 50.5, "Ca_sv_GW and Mn_sv_GW at 900 eV": 5.7}}, {"distance_Å": 1.5, "all_electrons_eV": 2.276, "VASP_eV": {"Ca_pv and Mn at 400 eV": 1.651, "Ca_sv and Mn_pv at 400 eV": 3.745, "Ca_sv_GW and Mn_sv_GW at 900 eV": 2.322}}, {"distance_Å": 1.6, "all_electrons_eV": 0.283, "VASP_eV": {"Ca_pv and Mn at 400 eV": 0.208, "Ca_sv and Mn_pv at 400 eV": 1.127, "Ca_sv_GW and Mn_sv_GW at 900 eV": 0.267}}, {"distance_Å": 1.8, "all_electrons_eV": -1.273, "VASP_eV": {"Ca_pv and Mn at 400 eV": -1.026, "Ca_sv and Mn_pv at 400 eV": -0.917, "Ca_sv_GW and Mn_sv_GW at 900 eV": -1.29}}, {"distance_Å": 2.0, "all_electrons_eV": -1.664, "VASP_eV": {"Ca_pv and Mn at 400 eV": -1.453, "Ca_sv and Mn_pv at 400 eV": -1.521, "Ca_sv_GW and Mn_sv_GW at 900 eV": -1.678}}]}, "notes_on_the_results": {"doubts": ["At 1.8, 2, 2.2, 2.4, 2.6, 2.8 Å a coupled-cluster amplitude is over 0.25, so one determinant describes the pair poorly, and MP2 and CCSD(T) are less sure there.", "At 1.2, 1.3, 1.4, 1.5 Å MP2 is over 1.5 eV and over 10% from CCSD(T), so its second order isn't enough there."]}, "run_times": ["a free atom's levels in PySCF, in r²SCAN and then Hartree–Fock, to choose its frozen core, 2 runs (1 atoms): 3 to 7 s each on 16 vCPUs (AMD EPYC).", "all-electron runs of a free atom in PySCF: a search of its configurations in r²SCAN, and then LDA, PBE0, ωB97M-V, Hartree–Fock, MP2 and CCSD(T), 2 runs (1 atoms): 25 to 37 s each on 16 vCPUs (AMD EPYC).", "all-electron runs of the pair at each distance in PySCF: a search of its configurations in r²SCAN, and then LDA, PBE0, ωB97M-V, Hartree–Fock, MP2 and CCSD(T) (2 atoms): 2,607 s on 32 vCPUs (AMD EPYC).", "a search of the pair's configurations, in all-electron Hartree–Fock in PySCF (2 atoms): 1,565 s on 16 vCPUs (Intel Xeon).", "all-electron runs of a free atom in PySCF, from each high-spin filling of its s and d orbitals: r²SCAN, LDA, PBE0, ωB97M-V, Hartree–Fock, MP2 and CCSD(T) (1 atoms): 79 s on 16 vCPUs (Intel Xeon).", "all-electron r²SCAN single points without spin in PySCF, of the pair and its atoms (2 atoms): 137 s on 16 vCPUs (AMD EPYC)."]}